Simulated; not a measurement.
{"step": "SiIN(C(CH3)(NCH(CH3)2))(CH(CH3)2)* → SiN(C(CH3)(NCH(CH3)2))(CH(CH3)2)* + I*", "face": "NiSi₂(111)", "about": "Part of a network of reactions for the thermal atomic layer deposition of NiSi2 on itself. The slab was cut from the crystal at rev-vdW-DF2's lattice (a = 5.437 Å), and is 10.9 Å thick, with its lowest 50% of atoms held and Si outermost. In rev-vdW-DF2 it had the lowest surface energy of 18 endings of 9 low-index faces that aren't polar, each in its smallest cell, at chemical potentials midway between those of the film's equilibria with its two neighbouring solids. In rev-vdW-DF2's tests of this slab with Cl, CO and an adatom, a finer k-mesh than the energies' moved an energy of adsorption by up to 0.02 eV (2.5%), a wider cell (where the site was the same) by 0.009 eV (1.1%), and more held layers by 0.01 eV (1.2%), where the percentages are of those energies' mean size.", "method": "Plane-wave PAW DFT in our DFT code. rev-vdW-DF2 made the structures and vibrations, from starts that learned potentials proposed, and r²SCAN+rVV10, optB88-vdW and RPBE are single points on those structures. optB88-vdW is close kin to rev-vdW-DF2, so their agreement shows little, and RPBE has no dispersion, so it binds large fragments too weakly. A star marks what is adsorbed. Each fragment is alone in its cell on a clean face, where a film that grows is crowded and rough. Energies are electronic, with no zero-point energy unless they say so. The slab is Ni48Si96, with its lowest 72 atoms held, in a cell of 1.54 nm² by 30 Å, with a dipole correction. Its k-mesh is 2×2 shifted for structures and 2×2 shifted for energies, which are extrapolated from a Gaussian smearing of 0.2 eV. Each energy had a search for lower electronic states. rev-vdW-DF2's also tested for a magnet, and the other methods have spin only where it found one. Wavenumbers are with the slab held still, so by the reduced mass the stretch of a bond to one of its atoms is too low, by up to about half where that atom is much the lighter. Reactants and products are each at their lowest found, and apart, from runs that aren't among those timed here. Atoms count as bonded within 1.22 times the sum of their covalent radii plus 0.1 Å, and hollows of different stacking aren't told apart.", "search": "The learned potential PET-MAD began 18 scans and 40 guesses with the bonds half made, and refined the lowest, which it also tried at 24 other places. Another learned potential climbed from 32 copies of the lowest tops. DFT tried 3 of the lowest paths, and a lower one may exist. Moves between sites and conformers are taken to be faster than the step. One calculator jumped between all these structures, which is the likely cause of any warning on its trajectory's energy.", "known_errors": ["Against 15 barriers of small molecules on Ru, Rh, Ir and NiAl, derived from measurements (three are those of functionals that match molecular beams, one of them RPBE), the mean absolute error was 0.41 eV (46% of the mean size) in rev-vdW-DF2, 0.50 (55%) in r²SCAN+rVV10, 0.35 (39%) in optB88-vdW and 0.16 (18%) in RPBE. On average rev-vdW-DF2 put the 7 from the gas 0.56 eV (77%) too low, the 5 splittings on the surface 0.29 eV (31%) too low and the 3 recombinations 0.28 eV (22%) too high. In rev-vdW-DF2, 29 differences between them of over 0.2 eV (0.87 on average) were 58% off, and 86% had the right sign. So rev-vdW-DF2 missed our pass mark (0.2 eV and 25%, with differences under 50% off and 85% right in sign). RPBE met it. Trends between faces are barely tested. No measured case had a halogen, a precursor or a large ligand, or was on Mo or a silicide.", "A random 162 steps were searched again on PET-MAD alone, about three times as hard and from another seed. In rev-vdW-DF2 its top was over 0.1 eV lower (about 14% of a typical barrier) in 24, and that much higher in 11. Only 10 of the lower ones were converged saddles that lead to the products, and those were at most 0.5 eV lower.", "As a test of the program alone, VASP made r²SCAN+rVV10 single points on the same structures for 1099 steps of smaller fragments without spin. Its barriers differed from our DFT code's by a mean 0.004 eV (0.6% of their mean size), and by at most 0.03."], "outcome": "The top is a saddle that was converged on DFT's forces, with a negative curvature along its mode. DFT relaxations from its two sides gave the structures before and after it. Those could stop at 0.05 eV/Å, so either may be a shelf and no true minimum.", "top_above_the_reactants_eV": {"rev-vdW-DF2": 0.31, "r²SCAN+rVV10": 0.32, "optB88-vdW": 0.32, "RPBE": 0.27, "range": "0.05 eV, 16% of their mean size (0.01 eV without RPBE)"}, "reaction_energy_eV": {"rev-vdW-DF2": -0.22, "r²SCAN+rVV10": -0.34, "optB88-vdW": -0.2, "RPBE": -0.46, "range": "0.26 eV, 85% of their mean size (0.14 eV without RPBE)", "signs": "agree"}, "rates": {"about": "By transition-state theory, at kT/h over the highest in free energy of the top and the two sides, with no tunnelling, diffusion or count of equivalent paths. Where two fragments meet, a constant is per site, and is to be multiplied by both coverages. The adsorbate's atoms vibrate harmonically on a rigid slab, with imaginary modes and those under 50 cm⁻¹ raised to that, which understates the entropy of what is loosely bound.", "°C": [200, 300, 400], "forward": {"rev-vdW-DF2_zero_point_change_to_the_top_eV": -0.02, "rev-vdW-DF2_prefactor_over_the_top_at_300_°C_per_s": "4.5e+12", "log10_rate_constant_per_s": {"rev-vdW-DF2": [9.6, 10.1, 10.5], "r²SCAN+rVV10": [9.5, 10.1, 10.5], "optB88-vdW": [9.5, 10.0, 10.5], "RPBE": [9.9, 10.4, 10.8], "range": [0.4, 0.4, 0.3], "range_without_RPBE": [0.1, 0.1, 0.0]}}, "backward": {"rev-vdW-DF2_zero_point_change_to_the_top_eV": -0.02, "rev-vdW-DF2_prefactor_over_the_top_at_300_°C_per_s": "3.3e+12", "log10_rate_constant_per_s": {"rev-vdW-DF2": [7.0, 8.0, 8.7], "r²SCAN+rVV10": [5.8, 7.0, 7.8], "optB88-vdW": [7.2, 8.1, 8.8], "RPBE": [4.9, 6.3, 7.2], "range": [2.3, 1.8, 1.6], "range_without_RPBE": [1.4, 1.1, 1.0]}}}, "in_rev-vdW-DF2": {"apart": {"SiIN(C(CH3)(NCH(CH3)2))(CH(CH3)2)*": "N to 1 Si; Si to 1 Ni and 2 Si", "SiN(C(CH3)(NCH(CH3)2))(CH(CH3)2)*": "N to 1 Si; Si to 1 Ni and 2 Si", "I*": "I to 1 Si"}, "along_the_path": {"before": {"eV_against_the_top_on_the_structures_mesh": -0.21, "parting_Si18–I19_Å": 2.52, "bonded": "N to 1 Si; Si to 1 Ni and 1 Si"}, "top": {"eV_against_the_top_on_the_structures_mesh": 0.0, "parting_Si18–I19_Å": 2.79, "bonded": "N to 1 Si; Si to 1 Ni and 2 Si"}, "after": {"eV_against_the_top_on_the_structures_mesh": -0.49, "parting_Si18–I19_Å": 4.01, "bonded": "N to 1 Si; Si to 1 Ni and 2 Si; I to 1 Si"}}, "at_the_top": {"bonds_to_the_slab_Å": {"N6–Si(s)": [1.88], "Si18–Si(s)": [2.35, 2.46], "Si18–Ni(s)": [2.38]}, "own_bonds_Å": {"C1–C5": 1.5, "C5–N6": 1.36, "N6–C7": 1.5, "C7–C9": 1.53, "C7–C13": 1.53, "C5–N17": 1.33, "N17–Si18": 1.85, "Si18–I19": 2.79, "N17–C20": 1.51, "C20–C22": 1.53, "C20–C26": 1.53}, "bader_charge_e": -0.4, "bader_charges_e": {"C1": 0.02, "C5": 1.0, "N6": -1.36, "C7": 0.29, "C9": 0.01, "C13": 0.02, "N17": -1.39, "Si18": 0.86, "I19": -0.38, "C20": 0.29, "C22": 0.02, "C26": 0.01}, "work_function_eV": {"clean": 4.74, "with_it": 3.77}, "d_band_centre_of_the_bonded_atoms_when_clean_eV": -2.66, "largest_move_of_a_slab_atom_Å": 0.19, "wavenumbers_cm-1": "29i 37 52 58 62 73 94 99 116 135 145 154 168 176 184 205 217 228 259 284 299 317 327 378 402 410 440 464 501 563 585 707 776 815 873 897 908 909 927 934 984 1008 1018 1099 1105 1120 1125 1150 1155 1293 1296 1306 1341 1350 1355 1356 1370 1378 1415 1416 1419 1426 1429 1438 1441 1445 1450 1459 1460 1498 2895 2935 2939 2948 2952 2960 2975 2992 3001 3009 3010 3017 3020 3031 3032 3035 3148", "structure_Å": "C1 0.00 0.00 4.03; H2 0.89 -0.48 3.60; H3 0.34 0.79 4.70; H4 -0.54 -0.73 4.62; C5 -0.82 0.58 2.91; N6 -0.22 1.44 2.05; C7 0.75 2.44 2.61; H8 0.94 3.08 1.73; C9 2.12 1.93 3.05; H10 2.48 1.12 2.39; H11 2.15 1.58 4.09; H12 2.84 2.76 2.96; C13 0.06 3.34 3.63; H14 0.74 4.17 3.90; H15 -0.20 2.81 4.57; H16 -0.86 3.77 3.21; N17 -2.09 0.23 2.73; Si18 -3.19 1.01 1.45; I19 -5.55 1.29 2.90; C20 -2.78 -0.85 3.53; H21 -3.78 -0.89 3.06; C22 -3.03 -0.44 4.99; H23 -3.36 0.60 5.05; H24 -2.15 -0.58 5.64; H25 -3.84 -1.07 5.39; C26 -2.19 -2.24 3.36; H27 -2.89 -2.97 3.78; H28 -1.22 -2.39 3.85; H29 -2.07 -2.48 2.29; Si(s) -0.24 1.23 0.18; Ni(s) -2.37 1.15 -0.78; Si(s) -3.54 3.07 0.15; Si(s) -3.64 -0.79 0.00"}}, "notes": ["Whatever has over nine atoms other than H is in a wider cell than the rest. Each energy is taken against its own cell's clean slab."], "run_times": ["a search for a fragment's poses with the learned potential PET-MAD (173 atoms): 1,948 s on 16 vCPUs (Intel Xeon).", "a search for a step's saddles with the learned potential PET-MAD (173 atoms): 1,744 s on 16 vCPUs (AMD EPYC).", "rev-vdW-DF2 search for a saddle and its ends in our DFT code, with the learned potential PET-MAD choosing the steps (173 atoms): 2,130 s on 16 vCPUs (AMD EPYC).", "rev-vdW-DF2 relaxation of a slab in our DFT code (144 atoms): 56 s on 16 vCPUs (AMD EPYC).", "rev-vdW-DF2 single point on a slab in our DFT code, with a search for lower electronic states, 3 runs (144 to 173 atoms): 43 to 566 s each on 16 vCPUs (AMD EPYC).", "r²SCAN+rVV10 single point on a slab in our DFT code, with a search for lower electronic states, 2 runs (144 to 173 atoms): 229 to 295 s each on 16 vCPUs (AMD EPYC).", "optB88-vdW single point on a slab in our DFT code, with a search for lower electronic states, 2 runs (144 to 173 atoms): 49 to 62 s each on 16 vCPUs (AMD EPYC).", "RPBE single point on a slab in our DFT code, with a search for lower electronic states, 2 runs (144 to 173 atoms): 35 to 65 s each on 16 vCPUs (AMD EPYC, Intel Xeon).", "searches for saddles and their ends with a learned potential, and not DFT (173 atoms): 26 s on one shared H100.", "rev-vdW-DF2 force constants of an adsorbate by finite differences in our DFT code, 5 runs (173 atoms): 1,083 to 1,738 s each on 16 vCPUs (AMD EPYC, Intel Xeon)."]}